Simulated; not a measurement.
{"formula": "BaCaSi", "space_group": "Pnma", "property": "surface energy and band edges", "of": {"face": "(1 0 1)", "termination": "Ba, with Si at 0.16 Å, Ba at 0.34 Å and Ca at 0.83 Å beneath it as cut"}, "method": {"name": "r²SCAN on a slab, with HSE06 for the band edges that are marked so", "program": "dft", "known_error": "In our tests on ten faces, ionisation energies were on average 0.4 eV off in HSE06 and 0.8 in r²SCAN, and up to 1.1 and 1.7 too low (MgO), and seven faces' affinities 0.3 and 0.4 eV off on average, and up to 0.9 and 1.2; the surface energy is untested."}, "notes": ["The slab is bare and stoichiometric. A learned potential (PET-OMat) chose its cut and starting positions, from which r²SCAN relaxed it, with its middle held. A reconstruction may have been missed."], "caution": "The crystal's structure or ground state is in some doubt; see the notes after the results.", "structure": {"cell": {"a": 8.571, "b": 5.077, "c": 9.121}, "sites": [["Ba", "4c", 0.0272, 0.25, 0.1768], ["Ca", "4c", 0.1418, 0.25, 0.5755], ["Si", "4c", 0.2825, 0.25, 0.893]], "relaxed_in": "r²SCAN", "starting_structure": "a calculated one from the Materials Project", "slab": {"atoms": 36, "thickness_A": 18.7, "surface_cell": {"a": 5.08, "b": 12.52, "gamma": 90.0}}}, "values": {"surface_energy_J_per_m2": 0.59, "ionisation_energy_eV": 2.4, "electron_affinity_eV": 1.96, "ionisation_energy_hse06_eV": 2.57, "electron_affinity_hse06_eV": 1.91, "gap_at_face_eV": 0.44, "tensile_surface_stress_averaged_over_directions_N_per_m": 0.3, "outer_atoms_move_out_from_slab_middle_A": {"Ba": 0.16}}, "ground_state": {"method": "r²SCAN", "program": "dft", "energy_above_hull_meV_per_atom": 0, "magnetic_order": "none"}, "notes_on_the_results": {"notes": ["The cut breaks 9.4 Ba–Si (3.39 to 3.73 Å) and 3.1 Ca–Si (3.14 Å) bonds per nm², besides 9.4 Ba–Ca (3.92 to 4.03 Å) and 6.3 Ba–Ba (4.13 Å) contacts, for the two new faces together.", "The remaining notes are on the crystal's structure and ground state.", "In r²SCAN, a gap as narrow as this crystal's is often half the real one, or less."]}, "run_times": {"this_property": ["The learned potential PET-OMat, first guess at the structure, which DFT may not use (12 atoms): 14 s on 4 vCPUs (AMD EPYC).", "The learned potential PET-OMat, screening and relaxations of candidate slabs, 3 runs (at most 128 atoms): from 28 s (1 face) to 5.2 min (14 faces) on 16 vCPUs (AMD EPYC), summing to 6.2 min.", "r²SCAN relaxation in a fixed cell, 6 runs (cell with vacuum): from 22 s (24 atoms, 15 k-points, 5 steps) to 36 s (36 atoms, 15 k-points, 4 steps) on 16 vCPUs (AMD EPYC), summing to 2.8 min.", "r²SCAN single point, 6 runs (cell with vacuum): from 16 s (24 atoms, 18 k-points) to 34 s (36 atoms, 24 k-points) on 16 vCPUs (AMD EPYC), summing to 2.5 min.", "r²SCAN single point, 6 runs: from 17 s (12 atoms, 108 k-points) to 27 s (24 atoms, 8 k-points, cell with vacuum) on 4 vCPUs (AMD EPYC), summing to 2.2 min.", "r²SCAN single point with band energies, 3 runs (36 atoms, cell with vacuum): from 39 s (18 k-points, bands at 18 k-points) to 84 s (24 k-points, bands at 22 k-points) on 16 vCPUs (AMD EPYC), summing to 2.9 min.", "r²SCAN single point with band energies, 2 runs (12 atoms, 54 k-points, bands at 1 k-point): 11 s each on 4 vCPUs (AMD EPYC).", "HSE06 single point with band energies (12 atoms, 54 k-points, bands at 1 k-point): 30 s on 32 vCPUs (Intel Xeon).", "HSE06 single point, 3 runs (24 atoms, 8 k-points, cell with vacuum): 7.2 to 9.4 min each on 16 vCPUs (AMD EPYC), summing to 26 min.", "Together these used 11 vCPU-hours.", "These runs were for 3 cuts of its faces together."]}}